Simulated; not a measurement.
{"formula": "Rb7Au5O2", "space_group": "Immm", "property": "electronic permittivity and Born charges", "method": {"name": "HSE06 perturbation theory, with the ions held, on the structure from r²SCAN", "program": "dft", "known_error": "In our tests of HSE06 on 19 crystals without moments, the electronic permittivity was typically 2% from the measured one, and at worst 35% too low."}, "notes": ["The indices and the reflectance, at normal incidence, hold well below the gap and above the vibrations, and the polarisability is by Clausius and Mossotti's relation. A single permittivity is a mean over directions, and the single index and the reflectance follow from the mean electronic permittivity. The principal indices are listed lowest first, and the birefringence is their spread.", "Tensors have x along a and y in the plane of a and b, and a Born tensor is that of the atom at its site's listed position, with a row for each direction of the field. An element's sites are numbered in the structure's order.", "The structure's stability wasn't tested in HSE06.", "The values leave out spin–orbit coupling.", "The remaining notes are on the crystal's structure and ground state.", "In an intermetallic compound, boride, carbide or silicide of a transition metal, the gap in r²SCAN can be too wide as well as too narrow.", "With spin–orbit coupling a gap in r²SCAN is usually too narrow, so it needn't be nearer the real one than the gap without."], "caution": "Some of these results are doubtful; see the notes after them.", "structure": {"cell": {"a": 5.681, "b": 9.345, "c": 16.535}, "sites": [["Rb", "2a", 0, 0, 0], ["Rb", "4h", 0, 0.2108, 0.5], ["Rb", "8l", 0, 0.278, 0.1669], ["Au", "2d", 0.5, 0, 0.5], ["Au", "4i", 0, 0, 0.3079], ["Au", "4j", 0.5, 0, 0.1523], ["O", "4g", 0, 0.2849, 0]], "relaxed_in": "r²SCAN", "starting_structure": "a measured one from the Crystallography Open Database"}, "values": {"electronic_permittivity": 4.2, "refractive_index": 2.05, "principal_refractive_indices": [1.995, 2.073, 2.081], "birefringence": 0.086, "reflectance_below_the_gap": 0.119, "electronic_polarisability_Å3_per_formula_unit": 54.1, "electronic_permittivity_tensor": [[4.33, 0, 0], [0, 3.98, 0], [0, 0, 4.3]], "born_charges_e": [{"site": "Rb1", "mean": 1.38, "tensor": [[1.19, 0, 0], [0, 1.68, 0], [0, 0, 1.27]]}, {"site": "Rb2", "mean": 1.22, "tensor": [[1.33, 0, 0], [0, 1.09, 0], [0, 0, 1.24]]}, {"site": "Rb3", "mean": 1.16, "tensor": [[1.11, 0, 0], [0, 1.15, -0.13], [0, -0.08, 1.24]]}, {"site": "Au1", "mean": -0.05, "tensor": [[-1.08, 0, 0], [0, 2.12, 0], [0, 0, -1.17]]}, {"site": "Au2", "mean": -1.04, "tensor": [[-1.06, 0, 0], [0, -1.15, 0], [0, 0, -0.92]]}, {"site": "Au3", "mean": -1.11, "tensor": [[-1.07, 0, 0], [0, -1.19, 0], [0, 0, -1.07]]}, {"site": "O", "mean": -2.06, "tensor": [[-1.47, 0, 0], [0, -2.94, 0], [0, 0, -1.77]]}]}, "ground_state": {"method": "r²SCAN", "program": "dft", "energy_above_hull_meV_per_atom": 4, "magnetic_order": "none"}, "notes_on_the_results": {"notes": ["Those differ slightly, which adds to the error of any difference between the runs, and can by itself fail a check.", "The field's k-mesh was a little too coarse. So HSE06's response is corrected by two thirds of the change that r²SCAN shows from that mesh to a converged one, since HSE06's electronic permittivity changed by about that share in our tests. Uncorrected, the mean electronic permittivity is 4.17.", "Where the gap without exact exchange is narrow or closed, as it is here, HSE06's electronic permittivity can be far off."]}, "run_times": {"this_property": ["HSE06 single point (14 atoms, 24 k-points): 27 s on 16 vCPUs (Intel Xeon).", "HSE06 DFPT permittivity and Born charges with their ground state (14 atoms, 24 k-points): 24 min on 32 vCPUs (Intel Xeon).", "r²SCAN DFPT permittivity and Born charges with their ground state (14 atoms, 24 k-points): 3.2 min on 16 vCPUs (Intel Xeon).", "r²SCAN DFPT permittivity and Born charges with their ground state (14 atoms, 48 k-points, further k-points of its own for the field's response): 2.4 min on 16 vCPUs (Intel Xeon).", "Together these used 14 vCPU-hours."]}}